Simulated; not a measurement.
{"property": "adsorption energy", "adsorbate": "BCl3", "adsorbate_name": "boron trichloride", "adsorbate_formula": "BCl3", "surface": "bare Pd(111)", "series": ["Adsorption of chlorinating gases on bare Pd(111), changing the gas", "Adsorption of BCl3 on the close-packed faces of bare metals, changing the metal"], "definition": "The energy of the slab with one adsorbate, less those of the relaxed clean slab and the free adsorbate, so that a negative one means binding. It has no zero-point, thermal or spin–orbit term.", "method": "Plane-wave PAW DFT, with a dipole correction and Gaussian smearing of 0.2 eV, extrapolated to none. r²SCAN+rVV10 relaxed the slabs at a cutoff of 570 eV with a shifted 2×2 mesh, and their energies are single points with a shifted 3×3 mesh. rev-vdW-DF2 and vdW-DF2 each relaxed the lowest structure and its references again, with no search of its own (so a looser form may be lower in it) and with the slab scaled to its own lattice, at 510 eV (570 for vdW-DF2). The free adsorbate is in a box, at Γ with 0.01 eV of smearing. The DFT code's cutoffs are the middle of a smooth edge, and its single points have its search for lower electronic states. The slab's runs have no spin, though r²SCAN+rVV10 would lower the clean one's free energy at this smearing by 0.43 eV by making it magnetic, which is probably an artefact.", "slab": "The slab was cut from the bulk crystal, with 4 atomic layers. The lowest 2 are held at the bulk's places. Its cell has 64 Pd, and one adsorbate on one side, which is 0.95 per nm².", "search": "The learned potential PET-MAD with D3 and another learned potential proposed poses from 208 starts and 48 further moves. DFT took a few steps in 10 trials, and went on to relax 4. The search was for the whole molecule, and didn't look for its reactions, whose products may lie much lower. Starts were put in contact, so a barrier may lie between the gas and a structure here.", "known_errors": "Against 16 measured energies of NH₃ and small organic molecules on Cu, Ag, Au and Pt, r²SCAN+rVV10 failed our check. It missed them by 0.22 eV on average (31% of their mean), always binding too strongly, and changes between like cases by 0.22 eV (42%). The other methods' errors in the energies were 11% in rev-vdW-DF2, 34% in vdW-DF2 and 55% in RPBE (4 cases). None of those adsorbates had B or Cl. Against the RPA on its own structures, on Cu, Ru, Mo and TiN, r²SCAN+rVV10 bound molecules more strongly by 0.42 eV on average (44%, in 38 cases), and atoms and radicals by 0.45 eV (12%, in 17). rev-vdW-DF2 did so by 21% and 13%. In 70 random cases, two searches that were at least as thorough as this one differed by over 0.05 eV in five (by up to 1.2 eV, or about 50%), and in a sixth only one of them found a minimum with the molecule whole. So a lower structure is missed in a few per cent or more. In 25 cases, 1.3 to 2 times the area moved the energy by 0.02 eV on average (1%), and 0.19 at most. On ten metallic faces two more held layers moved CO's and O's energies by 0.06 eV on average (2%), and by 0.13 at most.", "adsorption_energy_eV": {"r²SCAN+rVV10": -1.61, "rev-vdW-DF2": -1.26, "vdW-DF2": -0.6}, "agreement": "The 3 functionals agree on the sign. They span 1.01 eV, or 63% of r²SCAN+rVV10's value.", "log10_of_the_desorption_rate_per_s": {"about": "Only an estimate, which takes the binding energy for the barrier. Its prefactor of 1e16 per second is assumed, and could be off by two or three powers of ten. Each 0.1 eV of error in the energy is about another, and r²SCAN+rVV10 mostly binds too strongly, so the true rate is probably higher, and may lie outside the range. A reaction may come first.", "150 °C": {"r²SCAN+rVV10": -3, "range_over_the_functionals": [-3, 9]}, "300 °C": {"r²SCAN+rVV10": 2, "range_over_the_functionals": [2, 11]}}, "in_r²SCAN+rVV10": {"geometry": {"about": "A bond here is a distance within 0.4 Å of the sum of two covalent radii, or 0.3 Å with H.", "binding": "Its B is bonded to 1 Pd of the surface; 3 of its Cl are each bonded to 1 Pd of the surface.", "bonds_to_the_surface": {"adsorbate B (which had bonds to 3 Cl) to surface Pd": {"ang": [2.03], "bond_index_ICOBI": [0.63]}, "adsorbate Cl (which had bonds to 1 B) to surface Pd": {"ang": [2.59, 2.59, 2.6], "bond_index_ICOBI": [0.15, 0.15, 0.15]}}, "height_of_its_lowest_B_over_the_outermost_Pd_ang": 1.99, "its_most_changed_bonds_free_and_adsorbed_ang": {"B–Cl": [[1.739, 1.854], [1.739, 1.853], [1.739, 1.853]]}, "angles_free_and_adsorbed_deg": {"at its bonded B": [[120.0, 120.0, 120.0], [113.0, 113.0, 113.1]]}, "largest_move_in_the_slab_but_for_H_ang": {"Pd": 0.08}, "shortest_distance_to_its_periodic_images_ang": 8.46}, "parts_of_the_energy_eV": {"straining_the_slab": 0.06, "straining_the_adsorbate": 1.18, "joining_the_two_in_those_shapes": -2.85}, "rVV10's_term_within_the_whole_eV": -0.53, "bader_charges_e": {"net_on_the_adsorbate's_atoms": -0.17, "at_its_closest_bonds_before_and_after": {"adsorbate B (which had bonds to 3 Cl)": [2.12, 1.7], "adsorbate Cl (which had bonds to 1 B)": [-0.71, -0.62], "surface Pd": [-0.03, -0.13]}}, "dipole_of_the_free_adsorbate_debye": 0.0, "work_function_clean_and_covered_eV": [5.33, 5.29], "d_band_centre_of_the_clean_site_from_the_fermi_level_eV": {"Pd": -1.82}, "vibrations": {"about": "Harmonic and unscaled. The slab is fixed but for atoms bonded to the adsorbate (unless 6.5 or more times as heavy as their partner), so some modes are partly the slab's. The zero-point change is with all of it fixed. The adsorbed list has only modes with over 12% of their kinetic energy on the adsorbate. Modes against the surface are rough, and those under 100 cm⁻¹ aren't listed.", "free_per_cm": [956, 953, 471, 455, 254, 254], "adsorbed_per_cm": [649, 648, 558, 350, 220, 220, 166, 135, 135, 133, 131], "change_of_zero_point_energy_on_adsorption_eV": -0.01}, "structure": {"about": "In Å, from the slab's nearest atom, with z along the outward normal.", "cell_ang": [[11.004, 0.0, 0.0], [-5.502, 9.529, 0.0], [0.0, 0.0, 28.0]], "adsorbate": ["B 0.01 0.00 2.03", "Cl -1.78 0.00 2.54", "Cl 0.91 -1.54 2.53", "Cl 0.90 1.55 2.53"], "nearest_atoms_of_the_slab": ["Pd 0.00 0.00 0.00", "Pd 1.38 2.36 0.12", "Pd 1.36 -2.37 0.12", "Pd -2.73 0.00 0.12", "Pd 2.79 0.00 0.01", "Pd -1.39 2.41 0.01", "Pd -1.38 -2.41 0.01", "Pd 4.14 -2.38 0.03", "Pd 0.00 4.77 0.03", "Pd 4.15 2.38 0.04"]}}, "as_the_other_functionals_relaxed_it": {"rev-vdW-DF2": {"lattice_longer_by_percent": 0.6, "bond_from_its_B_to_Pd_ang": 2.05}, "vdW-DF2": {"lattice_longer_by_percent": 5.1, "binding": "Its B is bonded to 1 Pd of the surface.", "bond_from_its_B_to_Pd_ang": 2.15}}, "orbital_levels_from_the_vacuum_eV": {"about": "An empty level within 1.2 eV of the vacuum is left out.", "r²SCAN+rVV10": {"free_adsorbate": {"highest_filled": -8.0, "lowest_empty": -2.4}}}, "runs_below": "They are those on the slab with its adsorbate, and any that ran out of memory. The references' had like inputs, and are left out with their warnings. The first steps were stopped after six on purpose, which the DFT code can call a failure.", "run_times": ["relaxations with a learned potential, and not DFT (68 atoms): 12 s on one shared H100.", "search for poses with the learned potential PET-MAD-S 1.6.0 and D3 (68 atoms): 559 s on 16 vCPUs (Intel Xeon).", "r²SCAN+rVV10 first steps from several poses in the DFT code, 3 runs (68 atoms): 321 to 1,098 s each on 8 vCPUs (AMD EPYC).", "r²SCAN+rVV10 relaxation, 3 runs (68 atoms): 165 to 248 s each on 8 vCPUs (AMD EPYC).", "r²SCAN+rVV10 forces at displaced structures, for vibrations, in the DFT code (68 atoms): 2,713 s on 8 vCPUs (AMD EPYC).", "r²SCAN+rVV10 single point (68 atoms): 486 s on 8 vCPUs (AMD EPYC).", "rev-vdW-DF2 relaxation (68 atoms): 174 s on 8 vCPUs (Intel Xeon).", "rev-vdW-DF2 single point (68 atoms): 118 s on 8 vCPUs (AMD EPYC).", "vdW-DF2 relaxation (68 atoms): 505 s on 8 vCPUs (Intel Xeon).", "vdW-DF2 single point (68 atoms): 80 s on 16 vCPUs (Intel Xeon)."]}